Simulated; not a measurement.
{"formula": "LaZrAu2Ga2", "space_group": "P-6m2", "property": "Mössbauer parameters", "of": {"nucleus": "197Au"}, "method": {"name": "r²SCAN", "program": "dft", "known_error": "Those of linear gold(I) were 11 to 38% too small, and those of square-planar gold(III) up to 1.9 mm/s off, most of all where the measured one is near zero. These runs use the DFT code's usual PAW data, as the ground state did."}, "notes": ["The hyperfine field rests on the calculated magnetic order, leaves out its orbital and dipolar parts, which can be as large, and isn't given as a value. It has hardly been tested at this nucleus, and may be several times off.", "Spin–orbit coupling is left out, which can move the gradients at and beside Au. In our tests it moved some heavy elements' by next to nothing, and Bi's in Bi₂Se₃ by over half.", "The gradients are those of the magnetic state, whose order, uneven filling of the orbitals or slight distortion can give a site a gradient or an asymmetry that the structure's symmetry forbids.", "The line was fitted to shifts from −1.47 to +2.45 mm/s, so one outside that range may be further off."], "caution": "The crystal's structure or ground state is in some doubt; see the notes after the results.", "structure": {"cell": {"a": 4.474, "c": 7.298}, "sites": [["La", "1a", 0, 0, 0], ["Zr", "1b", 0, 0, 0.5], ["Au", "2h", "1/3", "2/3", 0.2898], ["Ga", "2i", "2/3", "1/3", 0.3023]], "relaxed_in": "r²SCAN", "starting_structure": "a calculated one from the Open Quantum Materials Database"}, "values": {"sites": {"Au": {"isomer_shift_mm_per_s": null, "quadrupole_splitting_mm_per_s": 3.0, "Vzz_1e21_V_per_m2": 28.3, "asymmetry": 0, "Vzz_axis": "along c", "contact_hyperfine_field_T": null}}}, "ground_state": {"method": "r²SCAN", "program": "dft", "energy_above_hull_meV_per_atom": 8, "magnetic_order": "ferromagnetic"}, "notes_on_the_results": {"notes": ["The parameters are for atoms at rest. Velocities are for the γ ray of 77.3 keV. The splitting has the sign of eQVzz, for the ground level's tabulated quadrupole moment Q of +547 mb (Stone, IAEA, INDC(NDS)-0833, 2021).", "At Au the isomer shift comes out as +4.33 mm/s.", "At Au the calculation gives a contact hyperfine field of −7.7 T, counted as positive along the crystal's net spin moment.", "By Löwdin's projections in the DFT code, Au's d orbitals hold 9.52 electrons, and dxy + dx²−y² − (dxz + dyz)/2 − dz² is −0.07, with z along the axis of Vzz. These counts move charge from anions to cations, so they compare only between sites with like neighbours, and to about 0.03 electron. A positive imbalance makes Vzz more positive, but uneven p orbitals, which aren't counted, often outweigh it.", "The isomer shift is against a source in Pt, from the density at the nucleus by a straight line that is fitted to the measured shifts of 12 sites. It misses those by nearly a fifth of their range, so the shift isn't given as a value.", "The remaining notes are on the crystal's structure and ground state.", "DFT often gives a metal weak moments that the real one lacks, so this one's may not be real."]}, "run_times": {"this_property": ["r²SCAN single point with electric field gradients (6 atoms, 3,564 k-points, spin-polarised): 7.0 min on 4 vCPUs (Intel Xeon).", "r²SCAN single point with electric field gradients on a coarser k-mesh as a check (6 atoms, 1,764 k-points, spin-polarised): 2.0 min on 4 vCPUs (Intel Xeon).", "r²SCAN single point (6 atoms, 1,008 k-points, spin-polarised): 2.0 min on 4 vCPUs (AMD EPYC).", "Together these used 44 vCPU-minutes."]}}